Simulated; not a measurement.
{"formula": "Ba2PdCrO6", "space_group": "P-3m1", "property": "band gap", "method": {"name": "HSE06, without phonons or spin–orbit coupling", "program": "dft", "known_error": "In our tests on 44 magnetic insulators of 3d metals, HSE06 missed the measured gap, mostly an edge of absorption, by 0.7 eV on average, and was usually too wide."}, "notes": ["The least direct gap is taken within one spin.", "HSE06's band edges were sought on its k-mesh, at points where the ground state's bands lie at or near their edges, and where its own levels pointed to a narrower gap. So a place that symmetry doesn't fix is usually taken from those bands, and is only rough.", "HSE06 can hold up moments and open a false gap in a compound that is really a metal, as many with one d electron or a mixed valence are.", "Coordinates of k are in the reciprocal axes of the conventional cell.", "The remaining notes are on the crystal's structure and ground state.", "r²SCAN can choose the wrong magnetic order, or give one to a crystal that really has none."], "caution": "The crystal's structure or ground state is in some doubt; see the notes after the results.", "structure": {"cell": {"a": 5.739, "c": 4.968}, "sites": [["Ba", "2d", "1/3", "2/3", 0.2452], ["Pd", "1a", 0, 0, 0], ["Cr", "1b", 0, 0, 0.5], ["O", "6i", 0.1531, 0.8469, 0.7377]], "relaxed_in": "r²SCAN", "starting_structure": "a calculated one from the Alexandria database"}, "values": {"band_gap_eV": 2.12, "gap_type": "indirect", "valence_top_at": "M", "conduction_bottom_at": "A", "least_direct_gap_eV": 2.55, "least_direct_gap_at": "near k = (0, 0, 0.4)"}, "ground_state": {"method": "r²SCAN", "program": "dft", "energy_above_hull_meV_per_atom": 160, "band_gap_eV": 0.18, "magnetic_order": "ferromagnetic", "kind_of_order_is_decided_in_this_method": false}, "notes_on_the_results": {"notes": ["Both edges belong to the majority spin.", "The remaining notes are on the crystal's structure and ground state.", "The magnetic order is undecided, since the lowest states are too close to rank with confidence.", "The gap depends on the order: in r²SCAN and on the same k-points, another state, with opposed spins and no net moment, has a gap that is 0.11 eV wider."]}, "run_times": {"this_property": ["HSE06 single point with band energies (10 atoms, 80 k-points, bands at 4 k-points, spin-polarised): 28 s on 16 vCPUs (AMD EPYC)."]}}